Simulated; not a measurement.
{"material": "amorphous SiO₂/largely crystalline HfO₂ with an oxide layer of 50% Ce and 50% W", "family": "dipole layers between amorphous silica and largely crystalline hafnia", "design": {"dopant": "Ce", "codopant": "W", "share": 50}, "added_cations_1e14_per_cm2": {"Ce": 3.63, "W": 3.63}, "method": "Learned potentials made this structure. NEP89 quenched the two films, and PET-MAD relaxed them, and then, with every mass set to 25 u, melted the middle of the stack at 5000 K, held it at 3200 K for 4.5 ps, cooled it to 1400 K in 9 ps and then to 100 K, and relaxed it. r²SCAN at 500 eV (PAW, Γ point, dipole correction) then relaxed it for up to 12 steps, towards 0.12 eV/Å. Atoms tagged 0 stayed where the potentials put them, and those tagged 2 moved as one body. The undoped stacks' and crystalline oxides' values were calculated beforehand in the DFT code, with the same PAW files. A threshold shift is the vacuum step of a blank, which is the same stack with a layer of HfO₂, less this stack's.", "check_against_measurements": "This method missed its check: for six elements, differences between mean shifts were 0.32 V off, where 0.25 was allowed and predicting no change gives 0.44. That supports a large change's direction, and not its size. The other quantities are unchecked. No measured shift was compared for Ce. No measured shift was compared for W.", "limits": "There is no silicon channel, gate metal or fixed charge, and the layer was put at the interface by hand. The potentials have no explicit long-range electrostatics. PET-MAD's energies favour large dipoles more than r²SCAN's do, so it probably exaggerates differences between layers. The slab's free faces can set its gap. The melt's height is fixed by an assumed volume for each oxide, which the added thickness mostly repeats.", "note": "This is one small glass. Its step scatters from glass to glass by 0.6 to 1.2 V, depending on the layer, so only the mean of many is a prediction. A state's shares are as the DFT code divides it among the atoms, and another division would give other shares.", "zero_of_the_shifts": "The blank only adds HfO₂ to HfO₂, which should shift nothing, yet its vacuum step lies 0.26 ± 0.05 V from that of the stack with no layer, for an unknown cause. So the zero of these shifts is unsure by about that much, and those from the blank were mostly more negative than the measured ones.", "threshold_shift_of_all_cells_V": {"mean": -0.465, "standard_error": 0.059, "cells": 124, "mean_from_the_stack_with_no_layer": -0.196}, "r2SCAN": {"vacuum_step_hafnia_less_silica_eV": -0.308, "slab_gap_eV": 1.458, "highest_filled_state_shares": {"O": 0.95, "Si": 0.0, "Hf": 0.05, "W": 0.0, "Ce": 0.0}, "lowest_empty_state_shares": {"O": 0.03, "Si": 0.0, "Hf": 0.0, "W": 0.0, "Ce": 0.97}, "threshold_shift_V": -0.863, "largest_force_left_eV_per_angstrom": 0.053, "dopants": {"Ce": {"effective_coordination_number": 5.15, "oxygen_bond_angstrom": 2.225, "share_of_its_oxygens_on_Si": 0.2, "share_of_its_oxygens_on_Hf": 0.6}, "W": {"effective_coordination_number": 4.25, "oxygen_bond_angstrom": 1.812, "share_of_its_oxygens_on_Si": 0.24, "share_of_its_oxygens_on_Hf": 0.29}}, "Si_O_Si_bridges": 43, "oxygens_on_one_Si": 9, "O_O_bonds": 0}, "structure_from_the_learned_potentials": {"cell_angstrom": [10.5, 10.5, 30.0], "elements": "O O O O O Si Si O O O O O O O Si O O Si O O O Si Si Si Si O O Si O O O Si O Si O O O O O O O Si O O O Si O Si O O Si Si O O Si O Si O O Si Si O O O Si O Si O O Si O Si Hf Hf Hf Hf Hf O O O O Hf O O Hf O Hf Hf Hf O O O O Hf O Hf O O O O O O O O O O O O O O O Hf Hf O Hf O Hf O O O Hf O Hf O O O O Hf O Hf O Hf Hf Hf O O O O O O O O O Hf O O O O O O O W O O Ce O O Ce O O O Ce O W O W W O O O O Ce", "tags": "1110111100111110000111101000101100000110110110000100000100101100011000012121212121222121221112221112222122112112122122121111221111112122122122111111111111111111111111111111", "positions_angstrom": [[3.83, 8.788, 13.342], [2.301, 7.972, 10.73], [2.269, 4.649, 10.008], [6.349, 4.383, 5.758], [7.412, 7.456, 11.393], [4.353, 7.279, 13.211], [1.911, 3.773, 11.342], [4.772, 7.032, 11.665], [3.03, 7.819, 6.111], [0.044, 4.913, 8.489], [10.442, 0.416, 9.745], [5.582, 2.083, 16.467], [9.393, 2.928, 9.821], [6.276, 5.022, 11.406], [3.79, 10.313, 13.845], [4.617, 9.996, 6.279], [5.6, 1.878, 5.765], [1.66, 4.864, 8.545], [2.139, 3.711, 7.513], [0.92, 4.587, 12.3], [9.443, 8.537, 9.972], [6.823, 3.516, 11.439], [2.417, 8.444, 9.3], [7.954, 4.515, 6.023], [6.139, 6.527, 10.943], [3.749, 8.804, 8.459], [10.024, 2.492, 7.444], [2.183, 3.877, 5.892], [6.692, 2.933, 9.897], [4.959, 3.397, 7.838], [7.928, 10.035, 11.603], [10.28, 1.765, 10.585], [3.728, 3.622, 5.462], [8.817, 10.15, 6.159], [9.662, 0.844, 5.427], [1.021, 2.878, 5.297], [1.15, 9.013, 8.457], [5.785, 2.622, 12.32], [6.182, 6.545, 9.31], [2.187, 6.271, 7.95], [1.242, 2.394, 10.804], [4.32, 2.151, 11.804], [5.723, 0.973, 8.237], [7.009, 8.971, 9.288], [4.042, 0.757, 12.558], [6.803, 7.678, 8.309], [1.872, 5.429, 5.483], [10.202, 9.527, 8.941], [5.679, 7.827, 7.14], [6.306, 8.902, 18.732], [5.149, 3.364, 6.21], [10.038, 2.383, 5.816], [9.385, 9.998, 7.66], [8.171, 4.303, 7.638], [5.798, 0.552, 6.655], [4.31, 2.007, 10.17], [9.48, 3.697, 8.386], [8.848, 3.365, 5.276], [9.718, 1.353, 12.058], [4.233, 8.568, 6.945], [7.958, 8.771, 10.613], [8.213, 3.591, 12.228], [7.244, 10.468, 6.275], [8.555, 5.945, 5.506], [9.135, 7.288, 6.225], [3.248, 3.32, 12.141], [5.426, 2.358, 9.036], [8.223, 7.359, 7.584], [0.26, 7.228, 6.403], [1.817, 6.752, 6.438], [8.934, 8.699, 5.424], [8.777, 0.258, 12.798], [0.904, 1.36, 24.287], [5.079, 4.861, 20.504], [3.499, 3.111, 23.203], [10.327, 8.264, 20.546], [8.747, 6.61, 23.179], [6.453, 1.303, 18.994], [2.383, 4.859, 22.907], [9.095, 6.576, 21.058], [7.628, 4.861, 22.895], [2.374, 3.066, 19.294], [4.87, 3.115, 24.676], [7.312, 10.105, 24.713], [6.164, 1.359, 24.299], [9.023, 10.078, 21.103], [3.5, 6.612, 23.2], [7.682, 3.075, 19.361], [8.745, 10.11, 23.178], [2.056, 3.108, 24.724], [8.512, 6.367, 14.032], [8.975, 4.848, 19.007], [6.308, 10.154, 20.957], [6.164, 4.86, 24.296], [10.114, 3.11, 24.654], [0.909, 4.858, 24.289], [1.254, 8.376, 19.022], [0.89, 4.343, 18.453], [1.436, 8.234, 15.268], [4.909, 1.367, 22.717], [4.91, 8.361, 22.716], [7.313, 6.611, 24.71], [2.055, 6.611, 24.716], [3.723, 10.151, 21.029], [7.629, 8.36, 22.892], [10.156, 1.364, 22.698], [8.971, 3.15, 21.019], [8.556, 5.954, 16.647], [10.157, 8.364, 22.699], [0.642, 5.496, 15.492], [3.697, 3.054, 20.987], [6.166, 8.358, 24.294], [9.818, 4.44, 17.05], [7.312, 3.112, 24.712], [0.908, 8.362, 24.287], [3.77, 8.463, 19.067], [3.498, 10.114, 23.199], [4.868, 10.114, 24.671], [6.197, 6.709, 20.46], [2.054, 10.111, 24.72], [2.375, 10.085, 19.397], [1.075, 6.42, 20.501], [5.094, 1.39, 20.614], [6.748, 4.577, 15.048], [10.115, 6.612, 24.654], [4.868, 6.612, 24.676], [0.979, 10.07, 20.861], [5.153, 8.463, 20.558], [6.22, 3.099, 20.843], [2.613, 6.768, 19.221], [3.753, 6.688, 20.993], [10.301, 4.855, 20.556], [8.746, 3.111, 23.179], [10.4, 1.34, 20.61], [2.381, 1.363, 22.904], [10.157, 4.859, 22.701], [8.966, 1.321, 19.226], [2.384, 8.364, 22.906], [4.907, 4.865, 22.716], [3.522, 4.852, 19.147], [10.112, 10.116, 24.653], [7.628, 1.36, 22.901], [8.889, 8.451, 19.133], [7.765, 10.164, 19.497], [9.542, 9.66, 13.748], [3.157, 6.39, 13.97], [7.616, 0.18, 16.618], [6.388, 4.683, 18.925], [7.838, 0.907, 13.949], [9.603, 8.597, 16.499], [1.94, 2.359, 16.428], [7.042, 6.322, 15.243], [2.278, 0.318, 14.35], [2.75, 6.573, 17.063], [5.226, 0.24, 17.207], [2.522, 10.225, 17.198], [10.328, 0.575, 15.957], [9.622, 4.683, 13.441], [3.808, 1.323, 18.98], [1.259, 1.323, 19.045], [1.034, 3.162, 20.794], [7.429, 2.398, 15.503], [7.4, 8.422, 15.075], [2.027, 6.649, 15.445], [4.724, 10.398, 15.146], [8.668, 9.586, 15.483], [1.589, 0.713, 16.012], [6.198, 6.773, 16.786], [9.488, 3.488, 15.186], [8.314, 3.085, 17.358], [5.649, 6.835, 14.081], [7.482, 6.679, 18.646]]}, "structure_after_r2SCAN": {"cell_angstrom": [10.5, 10.5, 30.0], "elements": "O O O O O Si Si O O O O O O O Si O O Si O O O Si Si Si Si O O Si O O O Si O Si O O O O O O O Si O O O Si O Si O O Si Si O O Si O Si O O Si Si O O O Si O Si O O Si O Si Hf Hf Hf Hf Hf O O O O Hf O O Hf O Hf Hf Hf O O O O Hf O Hf O O O O O O O O O O O O O O O Hf Hf O Hf O Hf O O O Hf O Hf O O O O Hf O Hf O Hf Hf Hf O O O O O O O O O Hf O O O O O O O W O O Ce O O Ce O O O Ce O W O W W O O O O Ce", "tags": "1110111100111110000111101000101100000110110110000100000100101100011000012121212121222121221112221112222122112112122122121111221111112122122122111111111111111111111111111111", "positions_angstrom": [[3.551, 8.884, 12.966], [2.216, 7.831, 10.665], [2.278, 4.658, 9.996], [6.349, 4.383, 5.758], [7.389, 7.46, 11.318], [4.203, 7.424, 12.928], [1.862, 3.819, 11.335], [4.706, 7.08, 11.424], [3.03, 7.819, 6.111], [0.044, 4.913, 8.489], [10.459, 0.425, 9.725], [5.448, 2.156, 15.889], [9.38, 2.936, 9.814], [6.267, 5.054, 11.395], [3.563, 10.352, 13.612], [4.617, 9.996, 6.279], [5.6, 1.878, 5.765], [1.66, 4.864, 8.545], [2.139, 3.711, 7.513], [0.836, 4.667, 12.216], [9.426, 8.543, 9.964], [6.788, 3.535, 11.424], [2.405, 8.39, 9.274], [7.954, 4.515, 6.023], [6.117, 6.533, 10.863], [3.749, 8.804, 8.459], [10.024, 2.492, 7.444], [2.183, 3.877, 5.892], [6.685, 2.933, 9.892], [4.959, 3.397, 7.838], [7.859, 10.078, 11.517], [10.277, 1.774, 10.567], [3.728, 3.622, 5.462], [8.817, 10.15, 6.159], [9.662, 0.844, 5.427], [1.021, 2.878, 5.297], [1.15, 9.013, 8.457], [5.719, 2.692, 12.312], [6.225, 6.488, 9.242], [2.187, 6.271, 7.95], [1.228, 2.421, 10.8], [4.26, 2.242, 11.762], [5.723, 0.973, 8.237], [6.975, 8.984, 9.255], [4.0, 0.808, 12.397], [6.803, 7.678, 8.309], [1.872, 5.429, 5.483], [10.202, 9.527, 8.941], [5.679, 7.827, 7.14], [6.037, 9.249, 18.325], [5.149, 3.364, 6.21], [10.038, 2.383, 5.816], [9.385, 9.998, 7.66], [8.171, 4.303, 7.638], [5.798, 0.552, 6.655], [4.266, 2.122, 10.131], [9.48, 3.697, 8.386], [8.848, 3.365, 5.276], [9.678, 1.364, 12.009], [4.233, 8.568, 6.945], [7.929, 8.792, 10.572], [8.158, 3.564, 12.23], [7.244, 10.468, 6.275], [8.555, 5.945, 5.506], [9.135, 7.288, 6.225], [3.19, 3.388, 12.156], [5.422, 2.368, 9.025], [8.223, 7.359, 7.584], [0.26, 7.228, 6.403], [1.817, 6.752, 6.438], [8.934, 8.699, 5.424], [8.716, 0.281, 12.714], [0.63, 1.694, 23.891], [4.815, 5.184, 20.137], [3.224, 3.445, 22.806], [10.072, 8.608, 20.167], [8.473, 6.945, 22.783], [6.217, 1.668, 18.593], [2.108, 5.193, 22.511], [8.809, 6.909, 20.636], [7.353, 5.196, 22.499], [2.142, 3.389, 18.886], [4.595, 3.449, 24.28], [7.037, 10.439, 24.316], [5.889, 1.693, 23.903], [8.768, 10.421, 20.68], [3.225, 6.946, 22.804], [7.434, 3.402, 19.004], [8.471, 10.444, 22.782], [1.782, 3.442, 24.328], [8.387, 6.699, 13.769], [8.763, 5.143, 18.647], [6.07, 10.496, 20.518], [5.89, 5.194, 23.9], [9.84, 3.444, 24.258], [0.634, 5.192, 23.893], [1.01, 8.703, 18.677], [0.692, 4.656, 18.025], [1.363, 8.412, 14.755], [4.634, 1.701, 22.321], [4.635, 8.695, 22.32], [7.038, 6.945, 24.314], [1.78, 6.945, 24.32], [3.473, 10.481, 20.648], [7.354, 8.694, 22.496], [9.882, 1.698, 22.302], [8.722, 3.481, 20.648], [8.374, 6.31, 16.356], [9.882, 8.698, 22.303], [0.441, 5.772, 15.161], [3.446, 3.368, 20.574], [5.891, 8.692, 23.898], [9.606, 4.76, 16.711], [7.038, 3.446, 24.316], [0.634, 8.696, 23.891], [3.525, 8.798, 18.681], [3.223, 10.448, 22.803], [4.594, 10.448, 24.275], [5.927, 7.055, 20.106], [1.779, 10.445, 24.324], [2.126, 10.41, 19.034], [0.81, 6.74, 20.119], [4.856, 1.715, 20.224], [6.663, 4.885, 14.676], [9.841, 6.946, 24.258], [4.594, 6.946, 24.28], [0.73, 10.412, 20.49], [4.9, 8.816, 20.181], [5.972, 3.42, 20.48], [2.365, 7.096, 18.863], [3.486, 7.018, 20.609], [10.063, 5.177, 20.206], [8.471, 3.445, 22.783], [10.164, 1.681, 20.231], [2.106, 1.697, 22.508], [9.882, 5.193, 22.305], [8.752, 1.693, 18.836], [2.109, 8.698, 22.51], [4.632, 5.199, 22.32], [3.287, 5.179, 18.771], [9.838, 10.45, 24.257], [7.353, 1.694, 22.505], [8.636, 8.774, 18.745], [7.56, 10.524, 19.029], [9.493, 9.698, 13.64], [3.102, 6.448, 13.699], [7.583, 0.376, 16.582], [6.161, 5.019, 18.6], [7.762, 0.904, 13.861], [9.717, 8.914, 16.347], [1.859, 2.666, 16.056], [6.871, 6.636, 15.017], [2.094, 0.518, 14.04], [2.561, 6.883, 16.724], [5.051, 0.413, 16.894], [2.222, 10.5, 16.835], [10.107, 0.974, 15.632], [9.458, 5.072, 13.176], [3.595, 1.584, 18.564], [1.03, 1.652, 18.663], [0.799, 3.504, 20.386], [7.312, 2.692, 15.116], [7.364, 8.633, 15.103], [1.896, 6.839, 15.087], [4.46, 10.287, 14.933], [8.65, 9.832, 15.403], [1.387, 1.044, 15.661], [5.934, 6.924, 16.519], [9.344, 3.783, 14.887], [8.037, 3.445, 16.984], [5.545, 7.237, 13.82], [7.293, 6.969, 18.39]]}, "run_times": ["melt and quench of 2 cells with the learned potential PET-MAD, 64 runs (172 atoms): 3,196 to 5,453 s each on 4 vCPUs (AMD EPYC).", "r²SCAN relaxation, 128 runs (172 atoms): 432 to 8,788 s each on 16 vCPUs (AMD EPYC, Intel Xeon).", "HSE06 single point, 4 runs (172 atoms): 599 to 1,943 s each on 16 vCPUs (AMD EPYC, Intel Xeon)."]}